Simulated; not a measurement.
{"formula": "Mg2Pd2Pt4P", "space_group": "I4/mmm", "property": "Bader charges", "method": {"name": "r²SCAN, with Bader's analysis of the density", "program": "our DFT code", "known_error": "In our tests on over 100 crystals, our DFT code's and VASP's mean charges of an element differed by 0.01 e in the median, and by about 0.3 e at most, in perchlorates, where our DFT code's match a calculation with all the electrons."}, "notes": ["A Bader charge is not an oxidation state: in a salt it's usually smaller, and in an alloy it also counts how the atoms share the space.", "Our own script averages the atoms' charges, and gives any maximum of the density on a bond between two like atoms of a non-metal or metalloid to those atoms.", "Electrons between the atoms, as in an electride, count as an atom's unless the density has a maximum there.", "The values leave out spin–orbit coupling."], "structure": {"cell": {"a": 5.867, "c": 8.415}, "sites": [["Mg", "4d", 0, 0.5, 0.25], ["Pd", "4e", 0, 0, 0.2642], ["Pt", "8h", 0.2661, 0.2661, 0], ["P", "2a", 0, 0, 0]], "relaxed_in": "r²SCAN", "starting_structure": "a calculated one from the Alexandria database"}, "values": {"mean_charges_e": {"Mg": 1.65, "Pd": -0.37, "Pt": -0.78, "P": 0.57}, "mean_basin_volumes_Å3": {"Mg": 5.9, "Pd": 18.4, "Pt": 21.7, "P": 9.4}}, "ground_state": {"method": "r²SCAN", "program": "our DFT code", "energy_above_hull_meV_per_atom": 44, "magnetic_order": "none"}, "run_times": {"this_property": ["Our DFT code, r²SCAN single point with Bader charges (9 atoms, 600 k-points): 27 s on 4 vCPUs (AMD EPYC)."]}}